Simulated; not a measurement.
{"formula": "Sc3HfZn8", "space_group": "P3m1", "property": "electric field gradients and quadrupole couplings", "method": {"name": "r²SCAN", "program": "dft", "known_error": "In our tests on 74 crystals, none a known magnet or with a U, 83 quadrupole couplings lay typically 10% from the measured ones, but small ones can be far off, and in four salts with nearly degenerate d orbitals Fe's Mössbauer splittings were mostly 1.6 to 3 times too large."}, "notes": ["The gradients are for atoms at rest. Vzz is the tensor's principal value of largest size. A coupling is the size of eQVzz/h, for the isotope's tabulated quadrupole moment Q (Stone, IAEA, INDC(NDS)-0833, 2021). A site's number counts its element's sites in the structure's order.", "Spin–orbit coupling is left out, which can move the gradients at and beside Hf. In our tests it moved some heavy elements' by next to nothing, and Bi's in Bi₂Se₃ by over half.", "At Hf, Zn1, Zn2, Zn3 and Zn4, a coarser mesh of k-points may change the gradient by up to a quarter, or by 0.04 × 10²¹ V/m² where it is small.", "The gradients are those of the magnetic state, whose order, uneven filling of the orbitals or slight distortion can give a site a gradient or an asymmetry that the structure's symmetry forbids. Where it makes a site's atoms differ, the largest is given. An NQR line leaves out the hyperfine field of that order, which would split it.", "The remaining notes are on the crystal's structure and ground state.", "r²SCAN can give a metal moments that are too large, or that the real one lacks, and can choose the wrong order."], "values": {"sites": {"Sc1": {"Vzz_1e21_V_per_m2": 1.57, "asymmetry": 0.0, "Vzz_axis": "along c (towards a neighbouring Sc)", "isotope": "45Sc", "quadrupole_coupling_size_MHz": 8.34, "highest_NQR_line_MHz": 1.79}, "Sc2": {"Vzz_1e21_V_per_m2": 0.11, "asymmetry": 0.0, "Vzz_axis": "along c (towards a neighbouring Sc)", "isotope": "45Sc", "quadrupole_coupling_size_MHz": 0.567, "highest_NQR_line_MHz": 0.122}, "Sc3": {"Vzz_1e21_V_per_m2": -1.56, "asymmetry": 0.0, "Vzz_axis": "along c (towards a neighbouring Hf)", "isotope": "45Sc", "quadrupole_coupling_size_MHz": 8.29, "highest_NQR_line_MHz": 1.78}, "Hf": {"Vzz_1e21_V_per_m2": 0.78, "asymmetry": 0.0, "isotope": "177Hf", "quadrupole_coupling_size_MHz": 63.4, "highest_NQR_line_MHz": 13.6}, "Zn1": {"Vzz_1e21_V_per_m2": 1.82, "asymmetry": 0.0, "isotope": "67Zn", "quadrupole_coupling_size_MHz": 5.36, "highest_NQR_line_MHz": 1.61}, "Zn2": {"Vzz_1e21_V_per_m2": 2.42, "asymmetry": 0.0, "isotope": "67Zn", "quadrupole_coupling_size_MHz": 7.14, "highest_NQR_line_MHz": 2.14}, "Zn3": {"Vzz_1e21_V_per_m2": 2.68, "asymmetry": 0.07, "isotope": "67Zn", "quadrupole_coupling_size_MHz": 7.91, "highest_NQR_line_MHz": 2.37}, "Zn4": {"Vzz_1e21_V_per_m2": 3.08, "asymmetry": 0.49, "isotope": "67Zn", "quadrupole_coupling_size_MHz": 9.08, "highest_NQR_line_MHz": 2.61}}}, "structure": {"cell": {"a": 5.209, "c": 8.387}, "sites": [["Sc", "1a", 0, 0, 0], ["Sc", "1a", 0, 0, 0.3772], ["Sc", "1b", "1/3", "2/3", 0.5067], ["Hf", "1b", "1/3", "2/3", 0.8757], ["Zn", "1c", "2/3", "1/3", 0.438], ["Zn", "1c", "2/3", "1/3", 0.9381], ["Zn", "3d", 0.4954, 0.5046, 0.1876], ["Zn", "3d", 0.8373, 0.1627, 0.6908]], "relaxed_in": "r²SCAN", "starting_structure": "a calculated one from the Alexandria database"}, "ground_state": {"method": "r²SCAN", "program": "dft", "energy_above_hull_meV_per_atom": 29, "magnetic_order": "ferromagnetic"}, "notes_on_the_results": {"notes": ["At Sc2, a coarser mesh of k-points changes the gradient by 8%."]}, "run_times": {"this_property": ["r²SCAN single point with electric field gradients, 2 runs (12 atoms, spin-polarised): 1.7 min (450 k-points) and 2.2 min (1,176 k-points) on 16 vCPUs (Intel Xeon)."]}}